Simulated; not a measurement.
{"formula": "AgNpZrS4", "space_group": "Imma", "property": "altermagnetism and spin splitting", "method": {"name": "r²SCAN", "program": "dft", "known_error": "Its classing of a given order agreed with a second analysis for all 137 antiferromagnets in our tests, so it is as sure as the calculated order and structure."}, "notes": ["These values belong to the calculated collinear order, which may well not be the real one, and another order would have others.", "The values leave out spin–orbit coupling.", "The remaining notes are on the crystal's structure and ground state.", "A partly filled 5f shell has several states in r²SCAN, and a calculation can end in one that is up to 0.1 eV per atom above the lowest, with another gap and another ranking of the magnetic orders.", "The moments on neptunium are the spins alone, without the orbital moment, which opposes the spin and is usually as large or larger. The real moments on neptunium, and their order, may be quite different, or they may vanish.", "r²SCAN puts the filled 5f levels of neptunium too high and the empty ones too low, which can close a gap.", "r²SCAN can give a metal moments that are too large, or that the real one lacks, and can choose the wrong order."], "caution": "The crystal's structure or ground state is in some doubt; see the notes after the results.", "structure": {"cell": {"a": 7.571, "b": 8.088, "c": 11.11}, "sites": [["Ag", "4e", 0, 0.25, 0.634], ["Np", "4a", 0, 0, 0], ["Zr", "4c", 0.25, 0.25, 0.25], ["S", "8h", 0, 0.0287, 0.2505], ["S", "8i", 0.2471, 0.25, 0.0197]], "relaxed_in": "r²SCAN", "starting_structure": "a calculated one from the Alexandria database"}, "values": {"is_altermagnet": false, "largest_spin_moment_within_a_sphere_μB": 3.52, "best_other_order_less_best_altermagnet_meV_per_magnetic_atom": -8.1}, "ground_state": {"method": "r²SCAN", "program": "dft", "energy_above_hull_meV_per_atom": 21, "magnetic_order": "antiferromagnetic", "kind_of_order_is_decided_in_this_method": false}, "notes_on_the_results": {"notes": ["In the calculated order, spins are parallel out to 4.04 Å, and opposed in all of the Np–Np pairs at 6.72 Å and in none at 7.57 Å. The real crystal's pattern can be another.", "It isn't an altermagnet, since a translation takes one spin's atoms to the other's, which makes the two spins' bands the same at every k-point. Of the orders that were searched, the best altermagnet lies 8.1 meV per Np higher. That compares the best order of each sort on the structure and k-points of the search's rougher runs, and so leaves out what each gains by relaxing.", "The remaining notes are on the crystal's structure and ground state.", "The magnetic order is undecided, since the lowest states are too close to rank with confidence.", "The ground state's bands, in r²SCAN, touch or overlap only slightly, and that functional can close a real gap.", "Spin–orbit coupling takes the ground state's density of states at the Fermi level from 0.14 to 0.17 per eV per atom."]}}